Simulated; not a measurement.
{"formula": "Cd2V2O7", "space_group": "C2/m", "property": "Bader charges", "method": {"name": "r²SCAN, with Bader's analysis of the density", "program": "our DFT code", "known_error": "In our tests on over 100 crystals, our DFT code's and VASP's mean charges of an element differed by 0.01 e in the median, and by about 0.3 e at most, in perchlorates, where our DFT code's match a calculation with all the electrons."}, "notes": ["A Bader charge is not an oxidation state: in a salt it's usually smaller, and in an alloy it also counts how the atoms share the space.", "Our own script averages the atoms' charges, and gives any maximum of the density on a bond between two like atoms of a non-metal or metalloid to those atoms.", "The remaining notes are on the crystal's structure and ground state.", "In our tests on thirteen oxides of pentavalent V, the gap in r²SCAN was from 13% narrower than the measured one to 30% wider, and more often wider."], "structure": {"cell": {"a": 7.049, "b": 9.028, "c": 4.991, "beta": 103.09}, "sites": [["Cd", "4g", 0, 0.3059, 0], ["V", "4i", 0.2267, 0, 0.4083], ["O", "2c", 0, 0, 0.5], ["O", "4i", 0.3949, 0, 0.7113], ["O", "8j", 0.2376, 0.1552, 0.2203]], "relaxed_in": "r²SCAN", "starting_structure": "a calculated one from the Materials Project"}, "values": {"mean_charges_e": {"Cd": 1.43, "V": 2.29, "O": -1.06}, "mean_basin_volumes_Å3": {"Cd": 15.2, "V": 7.4, "O": 15.6}}, "ground_state": {"method": "r²SCAN", "program": "our DFT code", "energy_above_hull_meV_per_atom": 0, "magnetic_order": "none"}, "run_times": {"this_property": ["Our DFT code, r²SCAN single point with Bader charges (11 atoms, 288 k-points): 23 s on 4 vCPUs (AMD EPYC)."]}}